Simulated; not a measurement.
{"formula": "Sc2Mn3Si", "space_group": "P6_3/mmc", "property": "magnetic ordering temperature, exchange couplings and magnons", "method": {"name": "r²SCAN linear response, with a classical Monte Carlo", "program": "The DFT code and UppASD 6.0.2"}, "notes": ["The spins are turned slightly, with all the electrons free to relax, and the energy is mapped on E = −Σ J e·e over pairs of unit vectors, so a positive J favours parallel spins.", "The model leaves out anisotropy, which can hold a collinear order against a small gain.", "The Curie–Weiss temperature is much rougher than an ordering temperature, and can have the wrong sign where couplings compete.", "A coupling's neighbours are the number of such pairs that an atom of its first site has, on average.", "The remaining notes are on the crystal's structure and ground state.", "r²SCAN can give a metal moments that are too large, or that the real one lacks, and can choose the wrong order.", "r²SCAN's large moments on Mn made several metals' volumes over 5% too large in our tests."], "caution": "Some of these results are doubtful; see the notes after them.", "values": {"curie_temperature_K": null, "mean_field_temperature_K": null, "curie_weiss_temperature_K": -1040, "model_keeps_the_order": false, "magnon_bandwidth_meV": null, "mean_spins_with_what_they_induce_μB": {"Mn": 2.57}, "chief_couplings": [{"pair": "Mn–Mn", "distance_Å": 2.56, "neighbours": 1.33, "spins": "opposed", "J_meV": -111.2}, {"pair": "Mn–Mn", "distance_Å": 2.56, "neighbours": 0.667, "spins": "parallel", "J_meV": 50.6}, {"pair": "Mn–Mn", "distance_Å": 2.63, "neighbours": 0.667, "spins": "parallel", "J_meV": -136.3}, {"pair": "Mn–Mn", "distance_Å": 2.63, "neighbours": 1.33, "spins": "opposed", "J_meV": -80.2}, {"pair": "Mn–Mn", "distance_Å": 4.42, "neighbours": 1.33, "spins": "parallel", "J_meV": -16.9}, {"pair": "Mn–Mn", "distance_Å": 4.42, "neighbours": 2.67, "spins": "opposed", "J_meV": -5.1}, {"pair": "Mn–Mn", "distance_Å": 4.49, "neighbours": 2.67, "spins": "half opposed", "J_meV": 11.2}, {"pair": "Mn–Mn", "distance_Å": 4.49, "neighbours": 1.33, "spins": "opposed", "J_meV": 0.9}, {"pair": "Mn–Mn", "distance_Å": 5.15, "neighbours": 1.33, "spins": "parallel", "J_meV": 26.1}, {"pair": "Mn–Mn", "distance_Å": 5.15, "neighbours": 0.667, "spins": "parallel", "J_meV": 16.0}, {"pair": "Mn–Mn", "distance_Å": 5.18, "neighbours": 6, "spins": "parallel", "J_meV": {"from": -24.0, "to": 3.6}}]}, "structure": {"cell": {"a": 5.182, "c": 8.314}, "sites": [["Sc", "4f", "1/3", "2/3", 0.0631], ["Mn", "6h", 0.8311, 0.6622, 0.25], ["Si", "2a", 0, 0, 0]], "relaxed_in": "r²SCAN", "starting_structure": "a calculated one from the Materials Project"}, "ground_state": {"method": "r²SCAN", "program": "dft", "energy_above_hull_meV_per_atom": 39, "magnetic_order": "ferrimagnetic"}, "notes_on_the_results": {"notes": ["In this calculation it is a metal. The moment on Sc (0.17 μB) counts as induced, and not as a spin. Induced moments are by Hirshfeld's partitioning.", "All of one atom's couplings add up to: Mn +207 meV. In such a sum each counts as positive where it favours this order. The model fades them out between 12 and 24 Å, and each sum is of the faded ones, though the chief couplings are given whole. Pairs that the crystal's symmetry relates have different couplings in this order, which no Heisenberg model on a rigid lattice would give. One cause may be that the order strains the cell, so that the pairs' lengths differ from those listed by up to 0.09 Å. The couplings are therefore averaged, and then add up to: Mn +103 meV. In the model, parallel spins lie 186 meV per spin above this order, with the structure held.", "Cooled in UppASD, the model ends in a spiral or canted state, 66 meV per spin below this order. That gain is 56.2% of the cooled state's energy. In that state the Mn–Mn pairs at 2.63 Å that are parallel in this order have a mean cosine of −0.50, and the Mn–Mn pairs at 5.18 Å that are parallel in this order have a mean cosine of −0.33. That is for the averaged couplings. With those that were calculated, a small turn lowers this order's energy markedly, so a canted state or another order may lie lower.", "In a classical Monte Carlo (UppASD) the cooled state orders at 280 K, against 910 K in mean field. Since that state isn't the collinear order that was calculated, neither of its temperatures is given as a value. Couplings from small turns may not hold so far from the calculated order, so they suggest only that turning some spins would lower it. In one direction its order has next to no stiffness, since its layers or chains are hardly coupled or since couplings cancel, and a lone layer or chain of such spins never quite orders. So the Monte Carlo's figure is only an estimate: the temperature at which the order spreads across the finite sample that was simulated, or across one of its layers. Whether and where the real crystal orders would depend on its anisotropy and on quantum fluctuations, which are left out. In a ferrimagnet the Curie–Weiss temperature describes only the susceptibility far above the transition, and says little about the transition itself.", "The response is on a k-mesh of 500 points, with a smearing of 0.1 eV.", "A metal's distant couplings converge slowly. In our test on 142 metals of up to 16 atoms, by the force theorem, a k-mesh 1.5 times as fine, with the couplings faded out by 36 Å, changed the mean-field temperature by a median 1%. It changed those stiffnesses and magnon speeds that we would give as values by a median 3%, and one in ten by over 14%, and it reversed the order's stability against small turns in 9 of the metals.", "The remaining notes are on the crystal's structure and ground state.", "A non-collinear magnetic order, of which none was calculated, is likely to be lower.", "In its magnetic order, a distortion strains the crystal by up to 1.9% and shifts atoms by up to 0.03 Å, which is averaged out in the structure that is given."]}, "run_times": {"this_property": ["r²SCAN single point (12 atoms, 96 k-points, spin-polarised, light settings): 15 s on 4 vCPUs (AMD EPYC).", "r²SCAN single point with exchange couplings (12 atoms, 500 k-points, spin-polarised): 17 min on 16 vCPUs (Intel Xeon).", "UppASD, classical Heisenberg Monte Carlo temperature scan with the model's ground state (6 spins and 5,330 couplings per cell, supercells of some thousands of spins): 17 min on 4 vCPUs (AMD EPYC).", "Together these used 5.6 vCPU-hours."]}}